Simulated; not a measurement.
{"formula": "Au2GeSb", "space_group": "Pmmn", "property": "electric field gradients and quadrupole couplings", "method": {"name": "r²SCAN", "program": "dft", "known_error": "These runs use's own PAW data, which differ from the ground state's."}, "notes": ["The gradients are for atoms at rest. Vzz is the tensor's principal value of largest size. A coupling is the size of eQVzz/h, for the isotope's tabulated quadrupole moment Q (Stone, IAEA, INDC(NDS)-0833, 2021).", "Spin–orbit coupling is left out, which can move the gradients at and beside Au and Sb. In our tests it moved some heavy elements' by next to nothing, and Bi's in Bi₂Se₃ by over half."], "caution": "Some of these results are doubtful; see the notes after them.", "values": {"sites": {"Au": {"Vzz_1e21_V_per_m2": -7.89, "asymmetry": 0.49, "Vzz_axis": "along b (towards a neighbouring Au)", "isotope": "197Au", "quadrupole_coupling_size_MHz": 104, "highest_NQR_line_MHz": 54.2}, "Ge": {"Vzz_1e21_V_per_m2": 0.97, "asymmetry": 0.82, "isotope": "73Ge", "quadrupole_coupling_size_MHz": 4.61, "highest_NQR_line_MHz": 0.725}, "Sb": {"Vzz_1e21_V_per_m2": 3.41, "asymmetry": 0.38, "isotope": "121Sb", "quadrupole_coupling_size_MHz": 44.7, "highest_NQR_line_MHz": 13.1}}}, "structure": {"origin_choice": 2, "cell": {"a": 4.202, "b": 5.577, "c": 7.409}, "sites": [["Au", "4e", 0.25, 0.5027, 0.2282], ["Ge", "2a", 0.25, 0.25, 0.9183], ["Sb", "2b", 0.25, 0.75, 0.5863]], "relaxed_in": "r²SCAN", "starting_structure": "a calculated one from the Alexandria database"}, "ground_state": {"method": "r²SCAN", "program": "dft", "energy_above_hull_meV_per_atom": 112, "magnetic_order": "none"}, "notes_on_the_results": {"notes": ["By Löwdin's projections in the DFT code, Au's d orbitals hold 9.60 electrons, and dxy + dx²−y² − (dxz + dyz)/2 − dz² is 0.00, with z along the axis of Vzz. These counts move charge from anions to cations, so they compare only between sites with like neighbours, and to about 0.03 electron. A positive imbalance makes Vzz more positive, but uneven p orbitals, which aren't counted, often outweigh it.", "The gradient at Au is less sure than the known error says. Those of linear gold(I) were 11 to 38% too small, and those of square-planar gold(III) up to 1.9 mm/s off, most of all where the measured one is near zero.", "At Ge and Sb, a coarser mesh of k-points may change the gradient by up to a quarter, or by 0.04 × 10²¹ V/m² where it is small.", "Where the asymmetry is near 1, Vzz's sign and axis say little."]}, "run_times": {"this_property": ["r²SCAN single point with electric field gradients (8 atoms, 2,288 k-points): 1.7 min on 4 vCPUs (Intel Xeon).", "r²SCAN single point with electric field gradients on a coarser k-mesh as a check (8 atoms, 1,056 k-points): 29 s on 4 vCPUs (Intel Xeon).", "r²SCAN single point (8 atoms, 540 k-points): 36 s on 4 vCPUs (AMD EPYC).", "Together these used 11 vCPU-minutes."]}}